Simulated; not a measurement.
{"formula": "YPSe3S", "space_group": "P-1", "property": "orbital make-up of the electronic states", "method": {"name": "r²SCAN+rVV10, with Löwdin's projections of the states", "program": "our DFT code", "known_error": "In our tests on 61 crystals, our DFT code and VASP agreed within 0.05 eV on a centre and 1 point on a share nine times in ten, but another choice of orbitals often changes a share by 10 to 60% of itself, and typically moves a centre by 0.1 eV, or by 0.3 for an early metal's d and 0.7 for a metal's p."}, "notes": ["Our DFT code projects the states on free atoms' orbitals, made orthogonal by Löwdin's method, and our own script averages over energy, so counts and shares are approximate.", "A shell's centre is the mean energy of the middle 80% of its filled states, over all its element's atoms, and its marks are the means around their 10% and 90% points. Its count includes its share of the bonds, so a formally empty shell has one too.", "Energies are from the valence-band top, and states are counted down to −17 eV. A shell may have gaps between its marks, so its centre is a mean and needn't be a level. Weight in a distant band can pull a mark far out, and the centre too.", "The shares of the highest filled and the lowest empty state are means over any states that are degenerate with them. Those within 0.3 eV can differ, since a flatter band nearby can outweigh that state.", "The rest of the states lies in shells that aren't named, such as most elements' outer s, or in no orbital, as between the atoms. Most metals' empty p shells aren't projected on, so their neighbours' counts and shares take in part of that weight.", "The d shell of Y is wide enough to take in part of the neighbours' states, so its weight in the filled states can be too high.", "These states are calculated without spin–orbit coupling, which would split Se 4p.", "The remaining notes are on the crystal's structure and ground state.", "The gap in r²SCAN+rVV10 is typically 20 to 30% too narrow, by our tests."], "values": {"filled_shells": {"Y 4d": {"electrons_per_atom": 1.7, "centre_eV": null, "lower_mark_eV": null, "upper_mark_eV": -0.9}, "P 3p": {"electrons_per_atom": 2.9, "centre_eV": null, "lower_mark_eV": null, "upper_mark_eV": -4.0}, "Se 4p": {"electrons_per_atom": 4.4, "centre_eV": -2.21, "lower_mark_eV": -5.5, "upper_mark_eV": -0.6}, "S 3p": {"electrons_per_atom": 4.5, "centre_eV": -2.92, "lower_mark_eV": -5.9, "upper_mark_eV": -1.1}}, "shares_within_0.3_eV_of_the_valence_band_top_percent": {"Se 4p": 86, "S 3p": 7, "Y 4d": 4, "P 3p": 1, "the rest": 3}, "shares_within_0.3_eV_of_the_conduction_band_bottom_percent": {"Y 4d": 36, "Se 4p": 28, "S 3p": 7, "P 3p": 2, "the rest": 28}, "shares_of_the_highest_filled_state_percent": {"Se 4p": 88, "S 3p": 6, "Y 4d": 3, "P 3p": 1, "the rest": 3}, "shares_of_the_lowest_empty_state_percent": {"Y 4d": 36, "Se 4p": 27, "S 3p": 6, "P 3p": 1, "the rest": 30}}, "structure": {"cell": {"a": 6.57, "b": 6.746, "c": 7.033, "alpha": 87.66, "beta": 87.79, "gamma": 84.62}, "sites": [["Y", "2i", 0.2059, 0.2075, 0.0619], ["P", "2i", 0.2987, 0.7579, 0.7956], ["Se", "2i", 0.104, 0.5129, 0.7518], ["Se", "2i", 0.3791, 0.7676, 0.1005], ["Se", "2i", 0.4315, 0.2573, 0.3902], ["S", "2i", 0.0945, 0.0055, 0.7461]], "relaxed_in": "r²SCAN+rVV10", "starting_structure": "a calculated one from the Open Quantum Materials Database"}, "ground_state": {"method": "r²SCAN+rVV10", "program": "our DFT code", "energy_above_hull_meV_per_atom": 1, "magnetic_order": "none"}, "notes_on_the_results": {"notes": ["Part of Y 4d lies far down, among the s bands, which pull its lower mark down to −11.8 eV, and can pull its centre too, which comes out at −3.27 eV, so neither is given as a value.", "Part of P 3p lies far down, among the s bands, which pull its lower mark down to −13.0 eV, and can pull its centre too, which comes out at −6.98 eV, so neither is given as a value."]}, "run_times": {"this_property": ["Our DFT code, r²SCAN+rVV10 single point with density of states (12 atoms, 4×4×4 k-mesh, 648-point k-mesh for the density of states): 79 s on 16 vCPUs (Intel Xeon)."]}}